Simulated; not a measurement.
{"formula": "MgGeO3", "space_group": "R-3", "property": "point defect", "of": {"defect": "Al on Mg's site"}, "method": {"name": "r²SCAN supercell at one k-point, searched from several starting structures in PBEsol, corrected for its size, and set against HSE06's band edges", "program": "VASP 6.6.1, with our DFT code for the band edges and the permittivity, and pydefect 0.10.1 for the correction", "known_error": "Twenty donors' levels were 0.15 eV from measured ones on average, but the seven deeper than 0.1 eV were 0.4 off and the worst 1.4; formation energies were 0.5 eV off for Schottky and Frenkel pairs, nearly all in halides, and a like calculation of neutral oxygen vacancies was 0.8 eV off."}, "notes": ["Charges from +1 to −1 were calculated, in a supercell of 80 atoms whose images lie 9.9 Å apart. There, at one mean-value k-point, away from Γ, VASP relaxed eleven defect structures with PBEsol, and then, with r²SCAN, the best at each charge that the defect held. A relaxation stops, often at its first step in the second functional, once it is predicted to gain under 4 meV more in the first or 8 meV in the second, and that gain is counted. One that runs out of steps may have up to 50 meV left. The size correction (after Kumagai and Oba) uses a static permittivity of 10.2.", "The remaining notes are on the crystal's structure and ground state.", "The measured crystal that matches it was made under high pressure, and may be only metastable at normal pressure.", "A real form can lie above another if it is made at high pressure or temperature. DFT can also misrank two forms, as r²SCAN puts rutile above anatase, and hcp Co above bcc.", "The gap in r²SCAN is typically 20 to 30% too narrow, by our tests."], "caution": "Some of these results are doubtful; see the notes after them.", "structure": {"cell": {"a": 4.943, "c": 13.749}, "sites": [["Mg", "6c", 0, 0, 0.1415], ["Ge", "6c", 0, 0, 0.3463], ["O", "18f", 0.0175, 0.3759, 0.9227]], "relaxed_in": "r²SCAN", "starting_structure": "a measured one from the Crystallography Open Database"}, "values": {"host_band_gap_eV": 5.94, "stable_charges": [1, 0], "further_charges_may_be_stable": true, "transition_levels": [{"charges": "+1/0", "above_valence_band_eV": null, "below_conduction_band_eV": null}], "formation_energy_with_fermi_level_at_valence_band_top_eV": {"+1": -2.96, "0": null, "-1": 8.74}, "formation_energy_with_fermi_level_in_mid_gap_eV": 0.01, "growth_for_these_energies": {"favours_the_defect": "most", "chemical_potentials_from_elements_at_0_K_eV": {"Al": -4.23, "Mg": -3.53}, "in_equilibrium_with": ["elemental Ge", "solid GeO₂ from the Materials Project", "solid Mg₂GeO₄ from the Materials Project", "solid Al₂GeO₅ (structure by analogy)"]}, "unpaired_electrons": {"+1": 0, "0": 1}}, "ground_state": {"method": "r²SCAN", "program": "our DFT code", "energy_above_hull_meV_per_atom": 9, "magnetic_order": "none"}, "notes_on_the_results": {"notes": ["Aligned by the mean electrostatic potential, HSE06's valence-band top lies 0.83 eV below r²SCAN's, and its conduction-band bottom 0.27 eV above r²SCAN's, whose gap is 4.84 eV with the supercell's settings. Unless it is said below, a deep level stays put while those edges move, so its depth changes by that edge's shift.", "It isn't known whether the defect can turn negative.", "At a charge of +1, it has 6 O at 1.90 to 2.05 Å, where Mg had 6 O at 2.02 to 2.18 Å. At a charge of 0 the defect has the localised electron. 38% of its orbital is on one Ge, with 55% in all on six O nearby. The Ge's 6 bonds to O, of 1.85 to 1.98 Å, lengthen by between 0.09 and 0.22 Å.", "The following capture's numbers are only for information, and aren't settled, since the energy of one of its two charges isn't. At a charge of 0 the defect can capture a hole from the valence-band top, which frees 5.49 eV. The atoms then move, by 2.1 amu^½ Å in mass-weighted distance, and give 1.77 eV to phonons, so the emission peaks at 3.73 eV. Of that relaxation, 0.36 eV is the correction for the cell's size, mostly for the ions' polarisation beyond it. The motion and its forces are only those within the cell. By the forces that set off that motion, the phonons' mean energy is 68 meV, and so the Huang–Rhys factor is 26. That makes the band 0.82 eV wide at half its height in the cold, and 0.88 eV at 300 K. The two states' parabolas cross 2.0 eV up, which is the classical barrier to capture without light. Any error in HSE06's gap passes into these energies.", "At a charge of −1 the extra electrons spread widely from each of the search's usual starting structures that settled in PBEsol, whose conduction band lies too low. So four distorted starting structures were relaxed again at a k-point where that band lies 0.61 eV higher. The lowest structure that kept those electrons localised was relaxed in r²SCAN at the usual k-point, and kept them there too.", "At a charge of 0 the electron is loosely trapped. In our tests such ones came out up to 1.1 eV deeper than in HSE06, so that charge's energy and levels aren't settled.", "These numbers aren't settled, and are only for information. With the Fermi level at the valence-band top, the formation energy came out at 2.54 eV at a charge of 0. A localised carrier's energy is from an orbital of the distorted cell without it, and moves with its band edge from r²SCAN to HSE06. Counted from the valence-band top, the runs put the level (+1/0) at 5.49 eV.", "O₂ is taken as no richer than at 1000 K and 1 bar, and all else is at 0 K. With the Fermi level less than 2.96 eV above the valence-band top its energy is below zero, so it would form until it had pushed the Fermi level back.", "Only the nearest neighbours are listed, so longer bonds may be left out. HSE06 often makes so wide a gap too narrow, by a few tenths of an eV or, in the widest, by over 2 eV, so levels may lie further from one edge or both than is given, and one just inside the true gap may be missed. The edges' error also passes into the formation energies of charged states, and of those with a shallow or localised carrier.", "The remaining notes are on the crystal's structure and ground state.", "The crystal lies 9 meV per atom above another structure of this formula, a measured one (COD 9000963) in space group C2/c."]}, "run_times": {"this_property": ["Our DFT code, r²SCAN single point (10 atoms, 100 k-points): 6 s on 4 vCPUs (AMD EPYC).", "Our DFT code, HSE06 single point with band energies (10 atoms, 4×4×4 k-mesh, bands at 2 k-points): 13 s on 16 vCPUs (AMD EPYC).", "Our DFT code, r²SCAN single point with band energies (10 atoms, 6×6×6 k-mesh, bands at 4 k-points): 7 s on 4 vCPUs (AMD EPYC).", "Our DFT code, r²SCAN DFPT Γ-point phonons, permittivity and Born charges with their ground state (10 atoms, 100 k-points, further k-points of its own for the field's response): 8 s on 16 vCPUs (AMD EPYC).", "pydefect, finite-size charge corrections, 15 runs: 2 to 4 s each on 4 vCPUs, summing to 38 s.", "Its runs, timed or not, include those on the perfect crystal, and any on an element, but not those behind its hull of competing phases."]}}